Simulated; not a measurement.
{"formula": "LuYO3", "space_group": "Pnma", "property": "refractive index and optical absorption", "method": {"name": "r²SCAN by independent particles, moved to HSE06's gap, without excitons, local fields, phonons or spin–orbit coupling", "program": "dft", "known_error": "In our tests on 54 crystals with direct gaps over 1.2 eV, it missed the refractive index measured below the gap by 3% on average, while Abbe numbers were about a quarter too high, and absorption near the edge was often only half the measured."}, "notes": ["r²SCAN puts lutetium's filled 4f level too high, so it may form the valence top here or mix into it, where a real crystal's doesn't.", "The onsets share the error of HSE06's gap. In our tests on 19 crystals other than halides to which it gave over 6 eV, HSE06 missed the measured gap, mostly an edge of absorption, by 0.65 eV on average, and was usually too narrow.", "The remaining notes are on the crystal's structure and ground state.", "The gap in r²SCAN is typically 20 to 30% too narrow, by our tests."], "caution": "The crystal's structure or ground state is in some doubt; see the notes after the results.", "structure": {"cell": {"a": 5.854, "b": 8.254, "c": 5.576}, "sites": [["Lu", "4a", 0, 0, 0], ["Y", "4c", 0.0571, 0.25, 0.4789], ["O", "4c", 0.4251, 0.25, 0.6464], ["O", "8d", 0.1904, 0.578, 0.6867]], "relaxed_in": "r²SCAN", "starting_structure": "a calculated one from the Alexandria database"}, "values": {"refractive_index_at_long_wavelengths": 1.97, "electronic_permittivity": 3.89, "refractive_index_at_589_nm": 2.0, "refractive_index_at_589_nm_by_polarisation": {"along a": 2.02, "along b": 1.97, "along c": 2.02}, "birefringence_at_long_wavelengths": 0.049, "birefringence_at_589_nm": 0.052, "abbe_number": 46, "onset_of_direct_absorption_at_1_per_μm_eV": 6.26, "onset_above_band_gap_eV": 0.16, "onset_of_direct_absorption_at_10_per_μm_eV": 6.76, "direct_absorption_at_589_nm_per_μm": 0, "efficiency_of_an_ideal_solar_cell_0.5_μm_thick_by_direct_absorption_percent": 0.0}, "ground_state": {"method": "r²SCAN", "program": "dft", "energy_above_hull_meV_per_atom": 74, "magnetic_order": "none"}, "notes_on_the_results": {"notes": ["Every transition is moved up by 1.13 eV, which makes the least direct gap 6.11 eV, as in HSE06. That is also its band gap.", "The transition across r²SCAN's least direct gap, at Γ, is allowed: its Kane energy 2|p|²/m is 1.03 eV, as a mean over polarisations (0.00 along a, 3.1 along b and 0.00 along c).", "Some polarisation reaches 1 per μm at 6.16 eV, and at 6.30 eV all of them do, a spread of 0.14 eV. By axis, it is first reached at 6.27 eV along a, 6.16 eV along b and 6.30 eV along c.", "Up to 13 eV, the mean ε₂, smoothed, has a peak of 6.6 at 9.0 eV.", "The remaining notes are on the crystal's structure and ground state.", "Another structure of this formula, one built by analogy with a form of TmYO₃, in space group C2, lies 72 meV per atom below the crystal."]}, "run_times": {"this_property": ["HSE06 single point with band energies (20 atoms, 24 k-points, bands at 4 k-points): 29 s on 16 vCPUs (AMD EPYC).", "r²SCAN single point with independent-particle optics, 2 runs (20 atoms, 72 k-points): 32 s (1 k-point for the optics, 78 empty bands) and 7.2 min (99 empty bands) on 4 vCPUs (AMD EPYC).", "Together these used 39 vCPU-minutes."]}}